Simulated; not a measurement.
{"formula": "C13H10NO2P", "space_group": "C2", "property": "band gap under pressure", "method": {"name": "r²SCAN+rVV10, from cells of slightly less and more volume with the shape and atoms relaxed, at 0 K", "program": "dft", "known_error": "In our tests of r²SCAN on nine mostly stiff crystals without moments, the gap's dE/d ln V was on average 1.0 eV from the measured one and its dE/dP 7 meV per GPa, though a soft crystal's error per GPa can be many times that."}, "notes": ["Its molecules, chains or layers are only weakly bound to one another, so the modulus, and any slope per GPa, is rough.", "The remaining notes are on the crystal's structure and ground state.", "In a crystal of molecules, the gap in r²SCAN+rVV10 was typically 35 to 45% narrower than by G₀W₀ in our tests."], "caution": "Some of these results are doubtful; see the notes after them.", "values": {"gap_slope_with_pressure_meV_per_GPa": -241, "gap_slope_with_log_volume_eV": 2.39, "least_direct_gap_slope_with_log_volume_eV": 2.43, "hydrostatic_bulk_modulus_GPa": 9.9}, "structure": {"cell": {"a": 16.283, "b": 8.394, "c": 8.261, "beta": 96.28}, "sites": [["C", "4c", 0.0054, 0, 0.2801], ["C", "4c", 0.0378, 0.2761, 0.7363], ["C", "4c", 0.0563, 0.1145, 0.7526], ["C", "4c", 0.0435, 0.3198, 0.3099], ["C", "4c", 0.0742, 0.4852, 0.3387], ["C", "4c", 0.0872, 0.0442, 0.3254], ["C", "4c", 0.1056, 0.205, 0.3383], ["C", "4c", 0.1216, 0.7049, 0.9136], ["C", "4c", 0.1586, 0.7591, 0.063], ["C", "4c", 0.1622, 0.7197, 0.7746], ["C", "4c", 0.2222, 0.3424, 0.0621], ["C", "4c", 0.2367, 0.8285, 0.0753], ["C", "4c", 0.2407, 0.7885, 0.787], ["H", "4c", 0.01, 0.8747, 0.7275], ["H", "4c", 0.0853, 0.3668, 0.7567], ["H", "4c", 0.0605, 0.6523, 0.9028], ["H", "4c", 0.1194, 0.077, 0.7885], ["H", "4c", 0.1345, 0.9542, 0.3524], ["H", "4c", 0.1262, 0.7471, 0.1701], ["H", "4c", 0.1323, 0.6802, 0.6577], ["H", "4c", 0.1612, 0.3959, 0.0527], ["H", "4c", 0.1901, 0.5885, 0.4064], ["H", "4c", 0.2352, 0.3699, 0.8073], ["P", "4c", 0.203, 0.3023, 0.3871], ["O", "4c", 0.0326, 0.6061, 0.3252], ["O", "4c", 0.2459, 0.7598, 0.4583], ["N", "4c", 0.1584, 0.4829, 0.3835]], "relaxed_in": "r²SCAN+rVV10", "starting_structure": "a measured one from the Crystallography Open Database"}, "ground_state": {"method": "r²SCAN+rVV10", "program": "dft", "energy_above_hull_meV_per_atom": 202, "band_gap_eV": 3.62, "magnetic_order": "none"}, "notes_on_the_results": {"notes": ["With 2% less and more volume (steps of 0.02 in ln V), and the shape and atoms relaxed, the pressure changes by +0.21 and −0.18 GPa, which is a bulk modulus of 9.9 GPa. Each 1% of volume changes a by 0.65%, b by 0.20% and c by 0.24%, and the angles too.", "The r²SCAN+rVV10 gap changes by −46 meV when squeezed and by +50 meV when stretched, so dE/d ln V is 2.39 eV and dE/dP is −241.2 meV per GPa.", "The least direct gap changes by −46 meV when squeezed and by +51 meV when stretched, so its dE/d ln V is 2.43 eV and its dE/dP is −246.0 meV per GPa.", "Its elastic constants didn't settle whether the structure is mechanically stable, and these results are for it with its symmetry kept."]}, "run_times": {"this_property": ["r²SCAN+rVV10 relaxation in a fixed cell, 9 runs (54 atoms, 80 k-points): from 34 s (1 step) to 2.0 min (8 steps) on 16 vCPUs (Intel Xeon), summing to 14 min.", "r²SCAN+rVV10 single point with band energies, 3 runs (54 atoms, 24 k-points, bands at 28 k-points): 28 to 30 s each on 16 vCPUs (Intel Xeon), summing to 87 s.", "Together these used 4.0 vCPU-hours."]}}